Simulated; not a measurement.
{"formula": "Sr6PS4", "space_group": "Cmcm", "property": "magnetic ground state among collinear orders", "method": {"name": "r²SCAN+rVV10", "program": "dft", "known_error": "On metals with no moment on V to Ni or in an f shell in our tests, it told rightly whether a magnet has a net moment or is an antiferromagnet in 4 of 7, gave moments to 7 of 18 that have no magnetic order, and made weak magnets' moments several times too large. Its competing phases and elements may have used any of our builds. Put on one zero, their energies agreed within 0.13 meV per atom in nine of ten, but about one magnetic run in fifty ended in another state."}, "notes": ["The moments are spins alone, and a site's is that within a sphere whose radius is about 0.4 of its atom's shortest bond.", "A label such as Sr2 counts that element's sites, in the structure's order.", "The polarisation is averaged over about 0.1 eV.", "r²SCAN+rVV10 can give a metal moments that are too large, or that the real one lacks, and can choose the wrong order."], "caution": "Some of these results are doubtful; see the notes after them.", "structure": {"cell": {"a": 4.266, "b": 13.935, "c": 21.452}, "sites": [["Sr", "4a", 0, 0, 0], ["Sr", "4c", 0, 0.1816, 0.25], ["Sr", "8f", 0, 0.2739, 0.5855], ["Sr", "8f", 0, 0.4527, 0.1682], ["P", "4c", 0, 0.8412, 0.25], ["S", "8f", 0, 0.092, 0.1238], ["S", "8f", 0, 0.362, 0.043]], "relaxed_in": "r²SCAN+rVV10", "starting_structure": "a calculated one from the Alexandria database"}, "values": {"magnetic_order": "ferromagnetic", "kind_of_order_is_decided_in_this_method": false, "net_moment_μB_per_formula_unit": 0.99, "magnetisation_T": 0.036, "site_moments_μB": {"Sr2": 0.07, "Sr4": 0.05}, "spin_polarisation_at_fermi_level_percent": 19, "list_of_orders": [{"order": "parallel spins", "energy_meV_per_magnetic_atom": 0}, {"order": "no moments", "energy_meV_per_magnetic_atom": 91}]}, "ground_state": {"method": "r²SCAN+rVV10", "program": "dft", "energy_above_hull_meV_per_atom": 52}, "notes_on_the_results": {"notes": ["By their coarse meshes of k-points, the list's energies can be several meV off.", "The magnetic order is undecided, since a rougher run with opposed spins, which are slight within the atomic spheres, ended near or below parallel spins and wasn't followed up. The values are for the lowest of the other states.", "No state is clearly lower than this one, of those found from nine collinear starts. The list's distances and energies, per magnetic atom, are from rougher runs with fewer k-points, on the structure relaxed from parallel spins. With the two compared states relaxed and with the full k-points, the best other state lies 85 meV per magnetic atom higher. Most of the moment lies outside the spheres of the atoms that count as magnetic, so these energies aren't couplings between those atoms' spins. One rougher run, whose opposed spins are slight within the atomic spheres, ended 1.3 meV per magnetic atom below parallel spins, and isn't counted among the other states. So parallel spins may lead by less or not at all. The atoms that count as magnetic here are half of the Sr.", "It isn't a half-metal: the majority spin has a gap of 0.07 eV, but the bands that touch have opposite spins.", "The ground state's bands, in r²SCAN+rVV10, touch or overlap only slightly, and that functional can close a real gap."]}}